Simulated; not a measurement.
{"material": "Pd(001) on SrSnO₃(001) (orthorhombic perovskite structure)", "family": "metal films on oxides and halides", "design": {"metal": "Pd(001)", "substrate": "SrSnO3(001)"}, "interface": "Pd(001) on SrSnO₃(001) (orthorhombic perovskite structure)", "metal_structure": "fcc", "model": "A clean film on a clean face, at 0 K. It is strained to a common cell with at least six of its atoms to a layer, and never to a smaller one or a multiple of that, even where the two lattices match, so it usually meets the face at many different sites. The work of adhesion is the work to part them, or twice the metal's surface energy if that is less. The contact angle follows from it by the Young–Dupré equation.", "method": "r²SCAN+rVV10 with PAW at 450 eV, in the DFT code. The learned potential PET-MAD searched for the face's reconstruction and the film's placing, and DFT relaxed the lowest that it found, with the ceramic's lower half held and the film's outer layers rigid. There is no dipole correction. Each material's crystal and surface energy, and an insulator's band edges, were calculated once beforehand, and aren't among this design's timed runs.", "check_against_measurements": {"summary": "The work of adhesion was compared with published wetting, mostly read at second hand (Harding 1970, Ogino 1973, Li 1992, Gladkikh 2015, and others). Nearly all is of liquid drops, whose works were divided by 0.78, the median ratio of the liquids' measured tensions to the calculated surface energies. On 46 pairs, changes were 0.73 J/m² off, against 0.84 for predicting none, but changes of substrate alone were no better than predicting none, and Fe, Co and Ni on silica came out about 1 J/m² too low. So the least change is supported only for a change of metal. A single contact angle, fitted to all pairs, does better, at 0.60. Pairs that reacted in the laboratory were left out, though some are allowed here, such as Ti on MgO. The angle was not scored, and the height and the barrier are unchecked. Three pairs that were found later, on Y₂O₃ and BaTiO₃, were missed by 0.4 to 0.6 J/m², and leave those figures nearly as they are. Only 16 of the listed crystals were compared, so the rest are unchecked, as are films of Sb, Bi and compounds.", "properties": {"work of adhesion": {"bar": "missed, with an error in a change of 0.73 J/m² where at most 0.45 was allowed, and 73% of signs right where 80% were needed", "least_change_taken_as_resolved": "0.8 J/m²"}}, "failed": {"a work of adhesion's change between two substrates": "an error in a change of 0.68 J/m², against a bar of 0.45 and 0.60 for predicting no change"}}, "warnings": ["A barrier below about 1 eV may be no barrier at all, since r²SCAN's Fermi level stops near its own conduction edge, which lies up to 0.8 eV below HSE06's."], "work_of_adhesion_J_per_m2": 1.71, "work_to_part_J_per_m2": 1.71, "work_to_part_before_sides_relax_J_per_m2": 2.37, "work_to_part_by_PET_MAD_J_per_m2": 1.31, "given_back_as_sides_relax_J_per_m2": {"film": 0.07, "ceramic": 0.59}, "contact_angle_degrees": 101, "metal_surface_energy_J_per_m2": 2.1, "ceramic_surface_energy_mean_of_both_faces_J_per_m2": 1.62, "first_layer_above_highest_ceramic_atom_angstrom": 1.61, "first_layer_to_nearest_ceramic_atom": {"Pd–O": {"least_angstrom": 1.97, "mean_angstrom": 2.54, "film_atoms": 6, "film_atoms_near_the_least": 3, "near_means_within_angstrom": 0.35}, "Pd–Sr": {"least_angstrom": 3.12, "mean_angstrom": 3.38, "film_atoms": 6, "film_atoms_near_the_least": 4, "near_means_within_angstrom": 0.35}, "Pd–Sn": {"least_angstrom": 2.71, "mean_angstrom": 3.22, "film_atoms": 6, "film_atoms_near_the_least": 2, "near_means_within_angstrom": 0.35}}, "in_the_top_angstrom_of_a_cell_of_the_bare_face": "3 O and 2 Sr", "area_angstrom2": 46.1, "film_principal_strains": [0.0381, -0.0229], "angle_as_laid_between_film_shortest_in_plane_bond_and_face_shortest_repeat_degrees": 0.0, "k_mesh": [5, 3, 1], "electron_barrier_with_HSE06_edges_eV": 0.78, "ceramic_HSE06_gap_on_its_mesh_eV": 3.64, "barrier_range_over_the_middle_atoms_eV": 0.38, "barrier_definition": "The bulk's HSE06 conduction edge, lined up on the electrostatic potential at the slab's middle atoms, less the slab's r²SCAN+rVV10 Fermi level. The range is the span of those atoms' line-ups. That span is between single sites of a thin, relaxed slab, and isn't the mean's error. In 173 test designs the innermost atoms alone moved the mean by at most about 0.25 eV.", "bulk_HSE06_and_r2SCAN_edges_seconds_on_16_CPUs": 79, "crystals": ["SrSnO₃ is indexed in Pnma, with a = 5.713 Å, b = 8.066 Å, c = 5.703 Å, as DFT relaxed it. It started from the Crystallography Open Database's entry 9014162, which PET-MAD relaxed first."], "structure_relaxed_by_PET_MAD": {"cell_angstrom": [[5.713, 0.0, 0.0], [0.0, 8.066, 0.0], [0.0, 0.0, 29.174]], "elements": ["O", "O", "O", "Sr", "Sn", "Sn", "Sr", "O", "O", "O", "O", "O", "O", "Sr", "Sn", "Sn", "Sr", "O", "O", "O", "O", "O", "O", "Sr", "Sn", "Sn", "Sr", "O", "O", "O", "O", "O", "O", "Sr", "Sn", "Sn", "Sr", "O", "O", "O", "Pd", "Pd", "Pd", "Pd", "Pd", "Pd", "Pd", "Pd", "Pd", "Pd", "Pd", "Pd", "Pd", "Pd", "Pd", "Pd", "Pd", "Pd", "Pd", "Pd", "Pd", "Pd", "Pd", "Pd"], "positions_angstrom": [[4.584, 3.951, 5.5], [4.584, 0.073, 5.5], [2.585, 6.045, 6.09], [0.027, 2.012, 6.402], [2.982, 8.012, 6.592], [2.982, 4.078, 6.592], [5.703, 6.045, 6.175], [2.601, 2.013, 6.692], [1.198, 4.247, 7.628], [1.197, 7.845, 7.628], [3.991, 4.28, 8.316], [3.99, 7.815, 8.317], [5.606, 2.014, 8.949], [2.68, 6.046, 9.419], [0.018, 0.004, 9.339], [0.018, 4.025, 9.338], [2.989, 2.015, 9.396], [0.127, 6.048, 9.71], [1.616, 3.747, 10.606], [1.616, 0.286, 10.606], [4.517, 3.761, 11.034], [4.509, 0.263, 11.028], [3.006, 6.045, 11.95], [0.136, 2.002, 12.221], [2.873, 0.012, 12.232], [2.882, 4.014, 12.236], [5.598, 6.03, 12.203], [2.732, 2.016, 12.592], [1.278, 4.371, 13.516], [1.228, 7.721, 13.45], [4.168, 4.159, 13.909], [4.155, 7.951, 13.896], [5.827, 2.025, 14.767], [2.854, 6.06, 14.898], [0.088, 8.073, 15.155], [0.103, 4.024, 15.19], [3.027, 2.046, 15.039], [5.433, 6.038, 15.593], [1.907, 4.11, 16.208], [1.948, 0.025, 15.98], [2.055, 5.743, 17.925], [2.089, 3.013, 17.914], [2.128, 8.427, 17.904], [4.891, 5.838, 17.734], [4.935, 3.136, 17.724], [4.945, 8.518, 17.725], [3.522, 7.109, 19.792], [3.544, 4.431, 19.787], [3.489, 1.739, 19.777], [0.616, 7.117, 19.796], [0.608, 4.424, 19.802], [0.607, 1.738, 19.786], [2.063, 5.768, 21.728], [2.063, 3.079, 21.728], [2.063, 8.457, 21.728], [4.92, 5.768, 21.728], [4.92, 3.079, 21.728], [4.92, 8.457, 21.728], [3.491, 7.112, 23.674], [3.491, 4.424, 23.674], [3.491, 1.735, 23.674], [0.635, 7.112, 23.674], [0.635, 4.424, 23.674], [0.635, 1.735, 23.674]]}, "structure_relaxed_by_DFT": {"cell_angstrom": [[5.713, 0.0, 0.0], [0.0, 8.066, 0.0], [0.0, 0.0, 29.174]], "elements": ["O", "O", "O", "Sr", "Sn", "Sn", "Sr", "O", "O", "O", "O", "O", "O", "Sr", "Sn", "Sn", "Sr", "O", "O", "O", "O", "O", "O", "Sr", "Sn", "Sn", "Sr", "O", "O", "O", "O", "O", "O", "Sr", "Sn", "Sn", "Sr", "O", "O", "O", "Pd", "Pd", "Pd", "Pd", "Pd", "Pd", "Pd", "Pd", "Pd", "Pd", "Pd", "Pd", "Pd", "Pd", "Pd", "Pd", "Pd", "Pd", "Pd", "Pd", "Pd", "Pd", "Pd", "Pd"], "positions_angstrom": [[4.584, 3.951, 5.5], [4.584, 0.073, 5.5], [2.585, 6.045, 6.09], [0.027, 2.012, 6.402], [2.982, 8.012, 6.592], [2.982, 4.078, 6.592], [5.703, 6.045, 6.175], [2.601, 2.013, 6.692], [1.198, 4.247, 7.628], [1.197, 7.845, 7.628], [3.991, 4.28, 8.316], [3.99, 7.815, 8.317], [5.606, 2.014, 8.949], [2.68, 6.046, 9.419], [0.018, 0.004, 9.339], [0.018, 4.025, 9.338], [2.989, 2.015, 9.396], [0.127, 6.048, 9.71], [1.616, 3.747, 10.606], [1.616, 0.286, 10.606], [4.505, 3.758, 11.007], [4.498, 0.267, 11.002], [3.022, 6.044, 11.941], [0.124, 2.005, 12.239], [2.874, 0.014, 12.225], [2.881, 4.012, 12.231], [5.604, 6.026, 12.229], [2.731, 2.015, 12.55], [1.284, 4.36, 13.49], [1.235, 7.728, 13.416], [4.184, 4.115, 13.868], [4.171, 7.993, 13.86], [5.951, 2.023, 14.737], [2.874, 6.054, 14.866], [0.096, 8.082, 15.158], [0.103, 4.016, 15.201], [2.98, 2.046, 15.012], [5.443, 6.043, 15.477], [1.932, 4.165, 16.157], [1.974, -0.014, 15.926], [2.099, 5.752, 17.876], [2.142, 3.035, 17.862], [2.164, 8.444, 17.852], [4.921, 5.815, 17.674], [4.946, 3.112, 17.66], [4.932, 8.494, 17.694], [3.541, 7.104, 19.738], [3.577, 4.434, 19.729], [3.508, 1.744, 19.733], [0.638, 7.116, 19.728], [0.626, 4.425, 19.732], [0.64, 1.739, 19.721], [2.085, 5.772, 21.645], [2.085, 3.083, 21.645], [2.085, 8.461, 21.645], [4.942, 5.772, 21.645], [4.942, 3.083, 21.645], [4.942, 8.461, 21.645], [3.514, 7.116, 23.591], [3.514, 4.427, 23.591], [3.514, 1.739, 23.591], [0.657, 7.116, 23.591], [0.657, 4.427, 23.591], [0.657, 1.739, 23.591]]}, "run_times": ["search of a film's placings with PET-MAD (64 atoms): 45 s on 16 vCPUs (AMD EPYC).", "r²SCAN+rVV10 relaxation of a slab, 5 runs (24 to 64 atoms): 58 to 258 s each on 16 vCPUs (AMD EPYC, Intel Xeon).", "r²SCAN+rVV10 levels of a slab (64 atoms): 43 s on 16 vCPUs (AMD EPYC)."]}